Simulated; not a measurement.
{"formula": "BaZn6Ga12", "space_group": "R-3m", "property": "relaxed structure and formation energy", "method": {"name": "r²SCAN", "program": "dft", "known_error": "On alloys and other crystals with few anions or none in our tests, it missed measured formation enthalpies by 0.05 eV per atom and volumes by 1.5% on average. Its competing phases and elements may have used any of our builds. Put on one zero, their energies agreed within 0.13 meV per atom in nine of ten, but about one magnetic run in fifty ended in another state."}, "notes": ["A learned potential took the relaxation's first steps, and DFT finished it. No distortion of lower symmetry was looked for, except any that an order of spins or orbitals brings, so the crystal may be unstable against one.", "The hull is built from a list of measured and predicted phases of these elements, in the same method. Most of those were relaxed by a learned potential and then loosely by DFT, which in a few left the potential's cell as it was.", "The states at the Fermi level are averaged over about 0.1 eV.", "A label such as Ga1 counts that element's sites, in the structure's order.", "The formation energy is relative to bcc Ba, hcp Zn and α-Ga.", "Our list of phases has no other structure of this formula, so none was compared."], "structure": {"cell": {"a": 12.101, "c": 8.538}, "sites": [["Ba", "3a", 0, 0, 0], ["Zn", "18h", 0.1677, 0.8323, 0.5528], ["Ga", "18g", 0.3961, 0, 0.5], ["Ga", "18h", 0.0768, 0.9232, 0.3537]], "relaxed_in": "r²SCAN", "before_relaxation": {"source": "a calculated one from the Alexandria database", "space_group": "R-3m", "cell": {"a": 12.16, "c": 8.821}, "sites": [["Ba", "3a", 0, 0, 0], ["Zn", "18h", 0.162, 0.838, 0.5622], ["Ga", "18g", 0.394, 0, 0.5], ["Ga", "18h", 0.0787, 0.9213, 0.3446]]}}, "values": {"formation_energy_eV_per_atom": -0.007, "energy_above_hull_meV_per_atom": 140, "cohesive_energy_eV_per_atom": 2.37, "band_gap_eV": 0.0, "states_at_fermi_level_per_eV_per_atom": 0.32, "unenhanced_sommerfeld_coefficient_mJ_per_K2_per_mol_of_atoms": 0.75, "density_g_per_cm3": 6.29, "volume_Å3_per_atom": 19.0, "magnetic_order": "none", "dimensions_of_bonding": 3, "is_polar": false, "nearest_neighbours_Å": {"Ga–Ga": 2.51, "Zn–Ga": 2.52, "Ba–Ga": 3.42}, "neighbours": {"Ba": "18 Ga (6 at 3.42 and 12 at 3.98 Å) and 6 Zn at 3.61 Å", "Zn": "8 Ga (6 at 2.52 to 2.77 and 2 at 3.15 Å) and 1 Ba at 3.61 Å", "Ga1": "5 Ga (1 at 2.51, 2 at 3.13 and 2 at 3.14 Å), 4 Zn (2 at 2.52 and 2 at 2.71 Å) and 2 Ba at 3.98 Å [2 more Ga at 3.71 Å]", "Ga2": "4 Zn (1 at 2.55, 1 at 2.77 and 2 at 3.15 Å), 6 Ga (2 at 2.79, 2 at 2.97 and 2 at 3.13 Å) and 1 Ba at 3.42 Å"}, "shortest_distances_of_other_pairs_Å": {"Zn–Zn": 3.63}, "lowest_mixture_of_other_formulas": [{"formula": "Ga", "share_of_atoms": 0.447}, {"formula": "BaZn13", "space_group": "Fm-3c", "share_of_atoms": 0.307, "formation_energy_eV_per_atom": -0.216, "structure_is_from": "the Materials Project"}, {"formula": "BaZnGa6", "space_group": "P4/mmm", "share_of_atoms": 0.246, "formation_energy_eV_per_atom": -0.33, "structure_is_from": "Alexandria"}], "energy_above_that_mixture_meV_per_atom": 140}, "notes_on_the_results": {"notes": ["No lower state came from starting with parallel spins."]}, "run_times": {"relaxation_and_ground_state": ["The learned potential PET-MAD, first guess at the structure, which DFT may not use (19 atoms): 13 s on 4 vCPUs (AMD EPYC).", "r²SCAN single point, 2 runs (19 atoms): 14 s (100 k-points, light settings) and 19 s (3×3×3 k-mesh, spin-polarised) on 4 vCPUs (Intel Xeon).", "r²SCAN single point, 3 runs (19 atoms): from 12 s (100 k-points, spin-polarised, light settings) to 24 s (224 k-points) on 16 vCPUs (Intel Xeon), summing to 51 s.", "r²SCAN relaxation (19 atoms, 5×5×5 k-mesh, 7 steps): 25 s on 16 vCPUs (Intel Xeon).", "r²SCAN single point with band energies (19 atoms, 175 k-points, bands at 103 k-points): 40 s on 16 vCPUs (Intel Xeon).", "Together these used 34 vCPU-minutes."]}}